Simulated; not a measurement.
{"material": "amorphous SiO₂/largely crystalline HfO₂ with an oxide layer of Th", "family": "dipole layers between amorphous silica and largely crystalline hafnia", "design": {"dopant": "Th", "codopant": null, "share": 50}, "added_cations_1e14_per_cm2": {"Th": 7.26}, "method": "Learned potentials made this structure. NEP89 quenched the two films, and PET-MAD relaxed them, and then, with every mass set to 25 u, melted the middle of the stack at 5000 K, held it at 3200 K for 4.5 ps, cooled it to 1400 K in 9 ps and then to 100 K, and relaxed it. r²SCAN at 500 eV (PAW, Γ point, dipole correction) then relaxed it for up to 12 steps, towards 0.12 eV/Å. Atoms tagged 0 stayed where the potentials put them, and those tagged 2 moved as one body. The undoped stacks' and crystalline oxides' values were calculated beforehand in the DFT code, with the same PAW files. A threshold shift is the vacuum step of a blank, which is the same stack with a layer of HfO₂, less this stack's.", "check_against_measurements": "This method missed its check: for six elements, differences between mean shifts were 0.32 V off, where 0.25 was allowed and predicting no change gives 0.44. That supports a large change's direction, and not its size. The other quantities are unchecked. No measured shift was compared for Th.", "limits": "There is no silicon channel, gate metal or fixed charge, and the layer was put at the interface by hand. The potentials have no explicit long-range electrostatics. PET-MAD's energies favour large dipoles more than r²SCAN's do, so it probably exaggerates differences between layers. The slab's free faces can set its gap. The melt's height is fixed by an assumed volume for each oxide, which the added thickness mostly repeats.", "note": "This is one small glass. Its step scatters from glass to glass by 0.6 to 1.2 V, depending on the layer, so only the mean of many is a prediction. A state's shares are as the DFT code divides it among the atoms, and another division would give other shares.", "zero_of_the_shifts": "The blank only adds HfO₂ to HfO₂, which should shift nothing, yet its vacuum step lies 0.26 ± 0.05 V from that of the stack with no layer, for an unknown cause. So the zero of these shifts is unsure by about that much, and those from the blank were mostly more negative than the measured ones.", "threshold_shift_of_all_cells_V": {"mean": -0.469, "standard_error": 0.066, "cells": 127, "mean_from_the_stack_with_no_layer": -0.197}, "r2SCAN": {"vacuum_step_hafnia_less_silica_eV": -0.679, "slab_gap_eV": 4.227, "highest_filled_state_shares": {"O": 0.95, "Si": 0.01, "Hf": 0.02, "Th": 0.02}, "lowest_empty_state_shares": {"O": 0.38, "Si": 0.0, "Hf": 0.52, "Th": 0.1}, "threshold_shift_V": -0.089, "largest_force_left_eV_per_angstrom": 0.105, "dopants": {"Th": {"effective_coordination_number": 5.97, "oxygen_bond_angstrom": 2.362, "share_of_its_oxygens_on_Si": 0.36, "share_of_its_oxygens_on_Hf": 0.55}}, "Si_O_Si_bridges": 41, "oxygens_on_one_Si": 13, "O_O_bonds": 0}, "structure_from_the_learned_potentials": {"cell_angstrom": [10.5, 10.5, 30.0], "elements": "O Si Si O O Si Si O O Si O O O O O O Si Si O O O O O Si O O O O O Si O O Si Si Si O O O O O Si O Si O O Si O Si O O O O O O Si Si Si O Si O Si O O O O O Si Si Si O O O O O Hf O O O O O Hf O Hf O Hf O O O O Hf O O O O O Hf O Hf Hf O Hf O O Hf Hf O O O O Hf O O Hf O O Hf Hf O Hf Hf O Hf Hf O O O Hf O O O O Hf O Hf O O Hf Hf O O O O O O O O O Th Th Th O Th O O O O O O O O Th O O O Th Th Th O", "tags": "100010010110110111110011000011111010011100101100100110011100101100100111222212212121221211222221122221211212112212211212111111212112211222111111111111111111111111111111", "positions_angstrom": [[2.344, 3.734, 10.683], [0.858, 0.258, 6.654], [0.683, 7.931, 6.306], [0.767, 7.976, 7.936], [8.95, 3.388, 13.698], [5.648, 7.048, 6.561], [1.409, 3.101, 6.719], [6.047, 8.525, 21.07], [6.904, 7.275, 5.508], [3.51, 0.659, 11.678], [10.123, 9.43, 12.667], [8.52, 2.298, 8.182], [8.564, 3.568, 19.399], [4.977, 0.147, 11.201], [2.857, 6.079, 8.026], [2.611, 10.112, 12.483], [4.274, 1.799, 14.242], [5.458, 3.229, 9.967], [8.733, 7.698, 11.217], [2.237, 8.426, 9.705], [10.346, 3.455, 6.461], [1.143, 9.414, 5.772], [3.884, 1.925, 12.652], [9.249, 9.247, 11.354], [4.306, 6.373, 5.905], [8.108, 4.556, 6.96], [7.948, 8.412, 7.593], [8.141, 2.042, 5.708], [7.923, 10.239, 11.281], [7.873, 2.567, 9.641], [8.164, 5.173, 11.914], [1.296, 6.048, 10.214], [5.029, 5.888, 11.38], [8.178, 8.204, 5.972], [6.33, 9.759, 11.128], [1.36, 10.481, 8.177], [1.685, 6.778, 5.778], [2.726, 1.233, 10.325], [6.34, 9.271, 9.572], [10.029, 8.42, 15.559], [8.206, 0.493, 6.262], [6.148, 6.028, 7.709], [9.128, 3.886, 12.185], [6.993, 0.261, 7.357], [2.231, 5.433, 12.687], [8.501, 7.855, 15.68], [1.627, 2.932, 8.306], [8.802, 3.104, 6.785], [10.175, 9.503, 10.002], [5.395, 8.51, 7.29], [6.852, 3.969, 9.211], [8.782, 2.84, 10.906], [3.85, 6.47, 10.44], [9.749, 0.4, 6.776], [2.838, 5.842, 6.432], [2.65, 2.657, 9.556], [7.964, 6.368, 10.822], [6.366, 6.512, 10.706], [6.639, 9.308, 8.025], [1.596, 1.596, 6.086], [1.504, 4.921, 11.366], [2.412, 4.269, 6.146], [6.127, 8.693, 12.305], [6.453, 1.919, 10.11], [9.667, 7.594, 5.783], [8.064, 9.692, 5.267], [2.556, 6.818, 9.51], [0.899, 9.18, 9.027], [7.376, 5.182, 8.277], [8.408, 5.897, 9.295], [0.109, 4.314, 11.834], [4.205, 2.943, 9.027], [4.584, 6.574, 22.921], [4.254, 8.323, 24.732], [3.105, 10.074, 24.306], [7.062, 4.824, 24.686], [5.742, 2.938, 19.104], [9.507, 8.326, 24.729], [7.105, 10.077, 22.727], [3.113, 1.338, 20.964], [0.441, 1.324, 23.2], [0.596, 4.698, 21.138], [5.698, 4.823, 23.208], [5.088, 9.06, 16.458], [3.108, 3.073, 24.304], [1.81, 4.829, 24.682], [5.092, 6.166, 15.61], [7.111, 6.568, 22.725], [2.924, 4.974, 20.144], [7.352, 10.104, 20.505], [4.581, 3.074, 22.913], [4.58, 10.076, 22.922], [9.832, 6.577, 22.916], [1.809, 1.324, 24.672], [9.506, 4.829, 24.733], [1.9, 10.216, 20.568], [4.448, 1.166, 17.326], [8.361, 6.574, 24.309], [5.696, 1.326, 23.211], [9.504, 1.32, 24.728], [8.359, 3.075, 24.314], [1.971, 7.538, 18.815], [1.856, 3.078, 22.72], [1.927, 3.064, 20.554], [4.423, 4.506, 18.786], [7.111, 3.074, 22.728], [0.589, 1.395, 21.027], [9.832, 3.078, 22.924], [1.842, 9.429, 16.66], [9.784, 1.562, 19.246], [9.826, 10.074, 22.911], [7.065, 8.324, 24.678], [9.616, 2.509, 15.624], [1.856, 10.071, 22.719], [1.86, 6.573, 22.72], [7.067, 2.986, 20.606], [6.273, 6.65, 20.505], [4.25, 1.328, 24.732], [1.052, 4.769, 17.307], [3.108, 6.573, 24.307], [7.531, 9.172, 15.546], [4.566, 1.129, 19.451], [8.514, 5.285, 18.254], [0.739, 2.99, 18.839], [8.945, 9.666, 19.358], [0.835, 0.142, 18.831], [0.447, 4.828, 23.205], [0.069, 5.945, 18.783], [1.812, 8.326, 24.676], [2.945, 1.141, 14.955], [4.635, 3.359, 14.726], [8.359, 10.073, 24.308], [7.062, 1.328, 24.687], [1.412, 6.396, 20.457], [6.312, 0.041, 18.872], [4.252, 4.82, 24.727], [0.445, 8.327, 23.201], [5.694, 8.325, 23.208], [7.708, 6.754, 14.758], [5.897, 1.257, 21.097], [5.899, 4.727, 21.048], [8.368, 1.376, 20.693], [7.512, 2.508, 15.728], [3.268, 7.815, 14.72], [3.233, 4.812, 17.252], [9.537, 4.433, 16.66], [5.166, 4.236, 11.158], [6.737, 4.575, 15.223], [10.482, 8.509, 17.971], [2.201, 1.294, 17.042], [9.255, 1.416, 17.336], [5.593, 8.148, 14.338], [3.235, 2.707, 18.944], [1.154, 3.178, 16.059], [5.491, 0.759, 14.552], [0.167, 0.909, 15.05], [4.958, 6.496, 18.988], [3.412, 9.926, 19.272], [7.982, 6.525, 19.74], [6.749, 4.844, 17.376], [3.157, 5.445, 14.644], [4.966, 6.111, 12.973], [8.616, 7.229, 17.204], [0.866, 8.346, 21.008], [3.522, 7.816, 17.219], [6.525, 0.516, 16.573], [1.232, 9.647, 14.227], [1.515, 6.29, 16.161]]}, "structure_after_r2SCAN": {"cell_angstrom": [10.5, 10.5, 30.0], "elements": "O Si Si O O Si Si O O Si O O O O O O Si Si O O O O O Si O O O O O Si O O Si Si Si O O O O O Si O Si O O Si O Si O O O O O O Si Si Si O Si O Si O O O O O Si Si Si O O O O O Hf O O O O O Hf O Hf O Hf O O O O Hf O O O O O Hf O Hf Hf O Hf O O Hf Hf O O O O Hf O O Hf O O Hf Hf O Hf Hf O Hf Hf O O O Hf O O O O Hf O Hf O O Hf Hf O O O O O O O O O Th Th Th O Th O O O O O O O O Th O O O Th Th Th O", "tags": "100010010110110111110011000011111010011100101100100110011100101100100111222212212121221211222221122221211212112212211212111111212112211222111111111111111111111111111111", "positions_angstrom": [[2.444, 3.82, 10.634], [0.858, 0.258, 6.654], [0.683, 7.931, 6.306], [0.767, 7.976, 7.936], [9.019, 3.34, 13.551], [5.648, 7.048, 6.561], [1.409, 3.101, 6.719], [5.658, 8.733, 20.837], [6.904, 7.275, 5.508], [3.48, 0.701, 11.607], [10.075, 9.518, 12.582], [8.52, 2.298, 8.182], [8.225, 3.802, 19.234], [4.962, 0.19, 11.178], [2.857, 6.079, 8.026], [2.616, 10.141, 12.422], [4.056, 1.964, 14.101], [5.435, 3.246, 9.938], [8.707, 7.74, 11.164], [2.232, 8.44, 9.709], [10.346, 3.455, 6.461], [1.143, 9.414, 5.772], [3.791, 2.044, 12.489], [9.203, 9.292, 11.282], [4.306, 6.373, 5.905], [8.108, 4.556, 6.96], [7.948, 8.412, 7.593], [8.141, 2.042, 5.708], [7.889, 10.294, 11.198], [7.818, 2.532, 9.61], [8.238, 5.194, 11.858], [1.253, 6.062, 10.119], [5.016, 5.897, 11.357], [8.178, 8.204, 5.972], [6.302, 9.792, 11.091], [1.36, 10.481, 8.177], [1.685, 6.778, 5.778], [2.718, 1.257, 10.241], [6.299, 9.273, 9.551], [9.786, 8.596, 15.414], [8.206, 0.493, 6.262], [6.148, 6.028, 7.709], [9.145, 3.856, 12.06], [6.993, 0.261, 7.357], [2.04, 5.546, 12.615], [8.242, 8.064, 15.48], [1.627, 2.932, 8.306], [8.802, 3.104, 6.785], [10.138, 9.529, 9.939], [5.395, 8.51, 7.29], [6.852, 3.969, 9.211], [8.689, 2.77, 10.889], [3.837, 6.478, 10.416], [9.749, 0.4, 6.776], [2.838, 5.842, 6.432], [2.673, 2.703, 9.528], [7.966, 6.389, 10.788], [6.366, 6.488, 10.673], [6.639, 9.308, 8.025], [1.596, 1.596, 6.086], [1.472, 4.935, 11.268], [2.412, 4.269, 6.146], [6.116, 8.69, 12.218], [6.384, 1.902, 10.027], [9.667, 7.594, 5.783], [8.064, 9.692, 5.267], [2.545, 6.83, 9.493], [0.899, 9.18, 9.027], [7.376, 5.182, 8.277], [8.417, 5.912, 9.264], [0.115, 4.167, 11.575], [4.209, 3.002, 8.955], [4.182, 6.788, 22.679], [3.852, 8.537, 24.49], [2.703, 10.288, 24.064], [6.66, 5.038, 24.444], [5.429, 3.094, 18.846], [9.105, 8.541, 24.488], [6.703, 10.291, 22.485], [2.736, 1.537, 20.704], [0.039, 1.538, 22.958], [0.228, 4.901, 20.897], [5.296, 5.037, 22.966], [4.958, 9.289, 16.32], [2.706, 3.287, 24.062], [1.408, 5.043, 24.44], [4.827, 6.418, 15.524], [6.709, 6.782, 22.483], [2.576, 5.196, 19.918], [7.006, 10.294, 20.291], [4.179, 3.288, 22.671], [4.178, 10.29, 22.68], [9.43, 6.791, 22.675], [1.407, 1.538, 24.43], [9.104, 5.043, 24.491], [1.525, 10.433, 20.35], [4.124, 1.335, 17.134], [7.959, 6.788, 24.068], [5.294, 1.54, 22.969], [9.102, 1.534, 24.486], [7.957, 3.289, 24.073], [1.639, 7.668, 18.568], [1.454, 3.292, 22.478], [1.577, 3.301, 20.31], [4.132, 4.719, 18.532], [6.709, 3.288, 22.486], [0.213, 1.603, 20.81], [9.43, 3.292, 22.682], [1.62, 9.629, 16.547], [9.416, 1.774, 19.052], [9.423, 10.288, 22.669], [6.663, 8.538, 24.436], [9.35, 2.657, 15.478], [1.454, 10.285, 22.477], [1.458, 6.787, 22.478], [6.703, 3.193, 20.375], [5.94, 6.852, 20.327], [3.848, 1.542, 24.49], [0.665, 5.002, 17.104], [2.706, 6.787, 24.066], [7.309, 9.402, 15.318], [4.224, 1.343, 19.232], [8.153, 5.5, 18.084], [0.393, 3.176, 18.616], [8.605, 9.857, 19.18], [0.497, 0.368, 18.61], [0.044, 5.042, 22.963], [-0.307, 6.166, 18.583], [1.41, 8.54, 24.435], [2.678, 1.335, 14.734], [4.381, 3.506, 14.627], [7.957, 10.287, 24.066], [6.66, 1.542, 24.445], [1.066, 6.585, 20.232], [5.959, 0.217, 18.684], [3.85, 5.034, 24.485], [0.043, 8.542, 22.96], [5.292, 8.539, 22.966], [7.464, 6.953, 14.571], [5.516, 1.478, 20.875], [5.508, 4.919, 20.79], [7.984, 1.579, 20.469], [7.218, 2.754, 15.434], [2.977, 8.061, 14.615], [2.858, 5.036, 17.058], [9.145, 4.594, 16.503], [5.178, 4.243, 11.141], [6.418, 4.813, 15.075], [10.15, 8.717, 17.801], [1.86, 1.539, 16.808], [8.739, 1.586, 17.197], [5.312, 8.368, 14.226], [2.934, 2.964, 18.746], [0.819, 3.397, 15.877], [5.237, 0.879, 14.4], [0.011, 1.022, 15.183], [4.601, 6.738, 18.82], [3.102, 10.042, 19.107], [7.638, 6.768, 19.557], [6.345, 5.055, 17.294], [2.847, 5.706, 14.633], [4.905, 6.141, 12.939], [8.284, 7.45, 17.019], [0.502, 8.564, 20.739], [3.39, 8.293, 17.353], [6.29, 0.765, 16.411], [1.144, 9.729, 14.162], [1.009, 6.354, 15.787]]}, "run_times": ["melt and quench of 2 cells with the learned potential PET-MAD, 64 runs (168 atoms): 2,776 to 5,001 s each on 4 vCPUs (AMD EPYC, Intel Xeon).", "r²SCAN relaxation, 127 runs (168 atoms): 162 to 802 s each on 16 vCPUs (AMD EPYC, Intel Xeon).", "HSE06 single point, 4 runs (168 atoms): 509 to 933 s each on 16 vCPUs (AMD EPYC, Intel Xeon)."]}